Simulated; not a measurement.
{"formula": "V4W4Mo", "space_group": "I4/mmm", "property": "orbital make-up of the electronic states", "method": {"name": "r²SCAN, with Löwdin's projections of the states", "program": "our DFT code", "known_error": "In our tests on 61 crystals, our DFT code and VASP agreed within 0.05 eV on a centre and 1 point on a share nine times in ten, but another choice of orbitals often changes a share by 10 to 60% of itself, and typically moves a centre by 0.1 eV, or by 0.3 for an early metal's d and 0.7 for a metal's p."}, "notes": ["Our DFT code projects the states on free atoms' orbitals, made orthogonal by Löwdin's method, and our own script averages over energy, so counts and shares are approximate.", "A shell's centre is the mean energy of the middle 80% of its filled states, over all its element's atoms, and its marks are the means around their 10% and 90% points. Its count includes its share of the bonds, so a formally empty shell has one too.", "Energies are from the Fermi level, and states are counted down to −17 eV. A shell may have gaps between its marks, so its centre is a mean and needn't be a level. Weight in a distant band can pull a mark far out, and the centre too.", "Densities of states are of both spins, and are converged to about 5%, except beside narrow peaks and in dips. Those at the Fermi level are averaged over about 0.1 eV, so beside a steep edge they take in its tail.", "The rest of the states lies in shells that aren't named, such as most elements' outer s, or in no orbital, as between the atoms. Most metals' empty p shells aren't projected on, so their neighbours' counts and shares take in part of that weight.", "These states are calculated without spin–orbit coupling, which would split W 5d."], "structure": {"cell": {"a": 9.238, "c": 3.103}, "sites": [["V", "8i", 0.3378, 0, 0], ["W", "8h", 0.3321, 0.3321, 0], ["Mo", "2a", 0, 0, 0]], "relaxed_in": "r²SCAN", "starting_structure": "a calculated one from the Alexandria database"}, "values": {"filled_shells": {"V 3d": {"electrons_per_atom": 3.9, "centre_eV": -1.37, "lower_mark_eV": -3.4, "upper_mark_eV": -0.3}, "W 5d": {"electrons_per_atom": 5.0, "centre_eV": -2.49, "lower_mark_eV": -4.5, "upper_mark_eV": -0.7}, "Mo 4d": {"electrons_per_atom": 5.3, "centre_eV": -2.8, "lower_mark_eV": -4.8, "upper_mark_eV": -0.9}}, "states_at_the_fermi_level_per_eV_per_atom": 0.76, "mean_states_per_eV_per_atom_in_ranges_from_the_fermi_level": {"−1.5 to 0 eV": 1.34, "−0.3 to 0 eV": 1.09, "0 to 0.3 eV": 0.55, "0 to 1.5 eV": 0.54}, "shares_at_the_fermi_level_percent": {"V 3d": 56, "W 5d": 25, "Mo 4d": 5, "the rest": 15}, "states_at_the_fermi_level_per_eV_per_atom_of_its_element": {"V 3d": 0.95, "W 5d": 0.42, "Mo 4d": 0.31}}, "ground_state": {"method": "r²SCAN", "program": "our DFT code", "energy_above_hull_meV_per_atom": 42, "magnetic_order": "none"}, "notes_on_the_results": {"notes": ["Within 1.5 eV of the Fermi level the density of states, per eV and atom and averaged over about 0.1 eV, is highest (1.58) at −0.70 eV. It stays above half of that from −2.73 to −0.03 eV, which reaches beyond those 1.5 eV. Within 1.5 eV of the Fermi level it is lowest (0.42) at +0.45 eV."]}, "run_times": {"this_property": ["Our DFT code, r²SCAN single point with density of states (9 atoms, 12×12×12 k-mesh, 22×22×22 k-mesh for the density of states): 51 s on 16 vCPUs (AMD EPYC)."]}}